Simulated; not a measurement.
{"material": "amorphous SiO₂/largely crystalline HfO₂ with an oxide layer of 50% Rb and 50% Zr", "family": "dipole layers between amorphous silica and largely crystalline hafnia", "design": {"dopant": "Rb", "codopant": "Zr", "share": 50}, "added_cations_1e14_per_cm2": {"Rb": 3.63, "Zr": 3.63}, "method": "Learned potentials made this structure. NEP89 quenched the two films, and PET-MAD relaxed them, and then, with every mass set to 25 u, melted the middle of the stack at 5000 K, held it at 3200 K for 4.5 ps, cooled it to 1400 K in 9 ps and then to 100 K, and relaxed it. r²SCAN at 500 eV (PAW, Γ point, dipole correction) then relaxed it for up to 12 steps, towards 0.12 eV/Å. Atoms tagged 0 stayed where the potentials put them, and those tagged 2 moved as one body. The undoped stacks' and crystalline oxides' values were calculated beforehand in the DFT code, with the same PAW files. A threshold shift is the vacuum step of a blank, which is the same stack with a layer of HfO₂, less this stack's.", "check_against_measurements": "This method missed its check: for six elements, differences between mean shifts were 0.32 V off, where 0.25 was allowed and predicting no change gives 0.44. That supports a large change's direction, and not its size. The other quantities are unchecked. No measured shift was compared for Rb. No measured shift was compared for Zr.", "limits": "There is no silicon channel, gate metal or fixed charge, and the layer was put at the interface by hand. The potentials have no explicit long-range electrostatics. PET-MAD's energies favour large dipoles more than r²SCAN's do, so it probably exaggerates differences between layers. The slab's free faces can set its gap. The melt's height is fixed by an assumed volume for each oxide, which the added thickness mostly repeats.", "note": "This is one small glass. Its step scatters from glass to glass by 0.6 to 1.2 V, depending on the layer, so only the mean of many is a prediction. A state's shares are as the DFT code divides it among the atoms, and another division would give other shares.", "zero_of_the_shifts": "The blank only adds HfO₂ to HfO₂, which should shift nothing, yet its vacuum step lies 0.26 ± 0.05 V from that of the stack with no layer, for an unknown cause. So the zero of these shifts is unsure by about that much, and those from the blank were mostly more negative than the measured ones.", "threshold_shift_of_all_cells_V": {"mean": -1.13, "standard_error": 0.084, "cells": 127, "mean_from_the_stack_with_no_layer": -0.869}, "r2SCAN": {"vacuum_step_hafnia_less_silica_eV": 1.061, "slab_gap_eV": 2.674, "highest_filled_state_shares": {"O": 0.94, "Si": 0.01, "Hf": 0.02, "Rb": 0.0, "Zr": 0.03}, "lowest_empty_state_shares": {"O": 0.65, "Si": 0.32, "Hf": 0.0, "Rb": 0.04, "Zr": 0.0}, "threshold_shift_V": -2.883, "largest_force_left_eV_per_angstrom": 0.066, "dopants": {"Rb": {"effective_coordination_number": 6.3, "oxygen_bond_angstrom": 2.989, "share_of_its_oxygens_on_Si": 0.64, "share_of_its_oxygens_on_Hf": 0.36}, "Zr": {"effective_coordination_number": 5.16, "oxygen_bond_angstrom": 2.082, "share_of_its_oxygens_on_Si": 0.35, "share_of_its_oxygens_on_Hf": 0.53}}, "Si_O_Si_bridges": 44, "oxygens_on_one_Si": 8, "O_O_bonds": 0}, "structure_from_the_learned_potentials": {"cell_angstrom": [10.5, 10.5, 29.0], "elements": "O O Si O O O O O O Si Si Si Si O O Si O Si O O O Si Si O O Si O O Si O O O O Si O Si Si O O Si O O O O O O O O Si O O O Si O O O O Si Si Si Si O Si Si O O O O O Si O O Hf O O Hf O Hf Hf O O O Hf Hf O O Hf O Hf O Hf O O O Hf O Hf O O O O O Hf O O O O O O O O O O O O O O O O Hf O O Hf Hf O O O Hf O O Hf Hf O O O Hf O O Hf Hf O Hf Hf Hf Rb O Zr O Rb O Zr O O Zr Rb O O O O Rb Zr O", "tags": "110010010100100011101110111010101001111001101001011001010110000100111010212121212121211122222212111112212222111211112111111211222211222212212122111111111111111111", "positions_angstrom": [[1.869, 0.464, 14.844], [4.418, 8.591, 9.778], [0.344, 5.976, 6.116], [9.718, 9.804, 5.305], [3.138, 1.737, 12.445], [4.152, 6.838, 7.803], [7.251, 0.693, 5.189], [9.018, 5.797, 13.64], [0.529, 8.757, 7.424], [7.239, 10.236, 11.252], [0.458, 9.596, 8.796], [3.5, 6.407, 6.376], [5.356, 5.678, 11.922], [6.832, 5.11, 6.666], [0.654, 3.058, 7.848], [5.507, 4.121, 6.535], [7.068, 10.332, 9.645], [9.52, 8.19, 11.077], [7.42, 5.238, 8.987], [6.113, 8.684, 7.809], [0.623, 2.222, 13.229], [6.128, 4.213, 9.342], [8.521, 5.491, 12.164], [4.323, 5.068, 5.92], [0.481, 8.278, 11.863], [1.654, 9.312, 11.345], [4.574, 5.035, 13.163], [5.189, 3.599, 8.043], [0.378, 2.086, 9.189], [5.562, 2.706, 5.663], [6.933, 5.738, 12.07], [8.28, 10.356, 7.393], [7.803, 1.232, 11.697], [6.818, 10.139, 8.076], [4.544, 0.043, 5.273], [1.609, 1.732, 12.012], [5.014, 4.606, 14.748], [5.778, 9.7, 11.747], [9.716, 8.918, 9.621], [5.759, 1.071, 5.826], [3.595, 9.379, 7.424], [4.794, 7.179, 11.845], [6.825, 2.936, 10.038], [9.48, 6.137, 7.046], [5.095, 2.997, 14.632], [8.721, 3.647, 7.397], [3.735, 7.748, 5.414], [1.738, 9.184, 9.726], [0.486, 8.895, 5.79], [9.374, 2.186, 9.772], [9.182, 6.595, 11.088], [1.92, 6.02, 6.594], [4.563, 8.34, 8.228], [8.704, 3.891, 11.681], [1.916, 9.595, 5.345], [5.118, 4.932, 10.431], [0.292, 7.362, 5.22], [4.58, 8.687, 11.376], [8.198, 2.584, 10.831], [8.717, 0.44, 5.921], [3.476, 9.358, 5.795], [0.119, 4.393, 5.638], [10.071, 3.192, 6.632], [1.091, 1.922, 14.843], [9.642, 1.796, 5.92], [0.574, 0.648, 8.42], [3.124, 9.114, 11.97], [1.36, 2.451, 10.463], [6.462, 5.282, 15.018], [8.234, 5.179, 7.534], [8.352, 9.127, 11.726], [5.866, 0.78, 7.422], [6.646, 5.871, 22.284], [0.927, 7.966, 19.036], [4.898, 6.984, 21.993], [6.776, 6.97, 18.573], [6.645, 4.498, 23.756], [5.042, 4.348, 19.584], [1.399, 3.207, 23.384], [8.701, 8.037, 18.837], [3.148, 4.498, 23.755], [6.565, 0.54, 19.92], [8.398, 8.458, 23.38], [2.859, 9.944, 16.534], [1.4, 9.713, 21.797], [10.296, 1.789, 15.818], [8.491, 4.205, 19.624], [1.373, 3.005, 17.781], [3.146, 5.871, 22.282], [3.147, 9.748, 23.756], [10.148, 0.624, 22.28], [10.147, 4.501, 23.757], [3.148, 2.057, 23.811], [6.648, 7.307, 23.809], [1.503, 9.743, 19.691], [1.399, 4.462, 21.8], [10.094, 6.72, 18.173], [10.134, 5.575, 20.049], [8.286, 5.594, 18.107], [8.481, 2.97, 17.832], [6.627, 7.716, 16.718], [8.396, 4.462, 21.801], [8.398, 3.207, 23.384], [4.587, 9.72, 17.666], [10.148, 2.059, 23.808], [3.147, 7.307, 23.806], [4.898, 1.736, 21.994], [10.148, 7.31, 23.808], [3.902, 4.92, 15.878], [7.416, 8.471, 14.457], [6.417, 8.544, 19.728], [8.396, 9.712, 21.796], [8.646, 0.47, 18.196], [10.186, 0.084, 20.187], [3.767, 1.366, 16.383], [3.157, 0.458, 20.168], [8.397, 6.987, 21.992], [2.994, 5.654, 20.193], [6.734, 5.663, 20.194], [6.864, 1.844, 18.181], [3.288, 8.443, 19.75], [10.211, 2.988, 19.693], [10.271, 1.771, 17.915], [6.647, 0.622, 22.283], [5.953, 0.505, 14.076], [6.754, 3.171, 19.877], [10.147, 9.75, 23.75], [1.399, 8.457, 23.38], [4.897, 9.709, 21.799], [1.399, 1.739, 21.993], [8.288, 9.752, 19.682], [1.435, 4.202, 19.562], [4.898, 4.46, 21.798], [6.648, 2.057, 23.81], [6.648, 9.748, 23.755], [4.898, 8.455, 23.382], [3.298, 3.402, 19.181], [8.397, 1.738, 21.992], [3.147, 0.622, 22.284], [2.928, 6.941, 18.486], [1.397, 6.987, 21.991], [4.788, 9.794, 19.633], [10.147, 5.873, 22.284], [4.898, 3.206, 23.382], [7.836, 2.589, 14.635], [1.407, 5.592, 18.022], [7.862, 6.764, 15.276], [9.65, 7.022, 16.224], [9.896, 9.621, 14.535], [4.111, 9.601, 14.986], [6.048, 9.575, 15.618], [2.529, 8.003, 16.824], [6.671, 0.65, 16.605], [3.334, 3.189, 16.967], [2.401, 5.084, 9.649], [5.359, 3.206, 17.792], [1.023, 0.239, 11.698], [4.866, 6.092, 18.414], [2.134, 3.082, 15.177], [1.478, 5.92, 14.864], [4.168, 1.239, 14.265], [1.294, 0.162, 17.869]]}, "structure_after_r2SCAN": {"cell_angstrom": [10.5, 10.5, 29.0], "elements": "O O Si O O O O O O Si Si Si Si O O Si O Si O O O Si Si O O Si O O Si O O O O Si O Si Si O O Si O O O O O O O O Si O O O Si O O O O Si Si Si Si O Si Si O O O O O Si O O Hf O O Hf O Hf Hf O O O Hf Hf O O Hf O Hf O Hf O O O Hf O Hf O O O O O Hf O O O O O O O O O O O O O O O O Hf O O Hf Hf O O O Hf O O Hf Hf O O O Hf O O Hf Hf O Hf Hf Hf Rb O Zr O Rb O Zr O O Zr Rb O O O O Rb Zr O", "tags": "110010010100100011101110111010101001111001101001011001010110000100111010212121212121211122222212111112212222111211112111111211222211222212212122111111111111111111", "positions_angstrom": [[2.099, 0.471, 14.561], [4.376, 8.564, 9.769], [0.344, 5.976, 6.116], [9.718, 9.804, 5.305], [3.34, 1.741, 12.189], [4.152, 6.838, 7.803], [7.251, 0.693, 5.189], [9.193, 5.751, 13.446], [0.529, 8.757, 7.424], [7.183, 10.298, 11.252], [0.458, 9.596, 8.796], [3.5, 6.407, 6.376], [5.444, 5.714, 11.86], [6.832, 5.11, 6.666], [0.654, 3.058, 7.848], [5.507, 4.121, 6.535], [7.031, 10.381, 9.629], [9.463, 8.245, 11.042], [7.423, 5.258, 8.971], [6.113, 8.684, 7.809], [0.847, 2.323, 13.074], [6.129, 4.229, 9.328], [8.615, 5.481, 12.002], [4.323, 5.068, 5.92], [0.397, 8.368, 11.862], [1.63, 9.307, 11.324], [4.637, 5.089, 13.088], [5.189, 3.599, 8.043], [0.41, 2.088, 9.169], [5.562, 2.706, 5.663], [7.021, 5.656, 11.946], [8.28, 10.356, 7.393], [7.847, 1.264, 11.631], [6.818, 10.139, 8.076], [4.544, 0.043, 5.273], [1.784, 1.766, 11.866], [5.206, 4.676, 14.638], [5.673, 9.823, 11.665], [9.685, 8.974, 9.589], [5.759, 1.071, 5.826], [3.595, 9.379, 7.424], [4.979, 7.244, 11.828], [6.844, 2.96, 10.004], [9.48, 6.137, 7.046], [5.304, 3.072, 14.513], [8.721, 3.647, 7.397], [3.735, 7.748, 5.414], [1.718, 9.104, 9.706], [0.486, 8.895, 5.79], [9.394, 2.159, 9.695], [9.206, 6.634, 10.941], [1.92, 6.02, 6.594], [4.563, 8.34, 8.228], [8.832, 3.901, 11.518], [1.916, 9.595, 5.345], [5.117, 4.984, 10.378], [0.292, 7.362, 5.22], [4.564, 8.706, 11.365], [8.238, 2.586, 10.75], [8.717, 0.44, 5.921], [3.476, 9.358, 5.795], [0.119, 4.393, 5.638], [10.071, 3.192, 6.632], [1.355, 1.941, 14.652], [9.642, 1.796, 5.92], [0.574, 0.648, 8.42], [3.072, 8.986, 11.954], [1.436, 2.514, 10.364], [6.648, 5.37, 14.822], [8.234, 5.179, 7.534], [8.237, 9.114, 11.633], [5.866, 0.78, 7.422], [6.99, 5.896, 21.913], [1.299, 7.933, 18.659], [5.241, 7.009, 21.622], [7.132, 6.98, 18.267], [6.988, 4.523, 23.385], [5.389, 4.364, 19.248], [1.742, 3.232, 23.013], [9.062, 8.028, 18.524], [3.492, 4.523, 23.384], [6.901, 0.547, 19.544], [8.741, 8.482, 23.008], [3.152, 9.896, 16.177], [1.743, 9.738, 21.426], [10.594, 1.845, 15.652], [8.814, 4.222, 19.295], [1.732, 2.911, 17.573], [3.489, 5.896, 21.91], [3.49, 9.773, 23.385], [10.491, 0.649, 21.909], [10.49, 4.526, 23.385], [3.491, 2.082, 23.439], [6.991, 7.332, 23.438], [1.866, 9.701, 19.341], [1.742, 4.487, 21.429], [10.442, 6.698, 17.848], [10.464, 5.592, 19.687], [8.603, 5.589, 17.733], [8.839, 2.935, 17.584], [6.937, 7.794, 16.453], [8.739, 4.487, 21.43], [8.741, 3.232, 23.012], [4.914, 9.658, 17.268], [10.491, 2.084, 23.437], [3.49, 7.332, 23.435], [5.241, 1.761, 21.622], [10.491, 7.335, 23.436], [4.111, 4.987, 15.786], [7.698, 8.493, 14.195], [6.772, 8.562, 19.4], [8.739, 9.737, 21.425], [8.97, 0.4, 17.788], [10.55, 0.179, 19.753], [4.062, 1.308, 16.097], [3.503, 0.44, 19.778], [8.74, 7.012, 21.621], [3.312, 5.681, 19.805], [7.096, 5.661, 19.842], [7.196, 1.853, 17.872], [3.641, 8.425, 19.325], [10.537, 3.013, 19.448], [10.607, 1.717, 17.786], [6.99, 0.646, 21.912], [6.241, 0.62, 13.797], [7.08, 3.177, 19.554], [10.49, 9.775, 23.378], [1.742, 8.482, 23.009], [5.24, 9.734, 21.428], [1.742, 1.764, 21.622], [8.62, 9.75, 19.323], [1.78, 4.209, 19.248], [5.242, 4.485, 21.427], [6.991, 2.082, 23.438], [6.991, 9.773, 23.384], [5.241, 8.48, 23.011], [3.659, 3.389, 18.91], [8.74, 1.763, 21.621], [3.49, 0.647, 21.913], [3.276, 6.898, 18.063], [1.74, 7.012, 21.62], [5.122, 9.776, 19.257], [10.49, 5.898, 21.913], [5.242, 3.231, 23.011], [8.128, 2.707, 14.482], [1.728, 5.546, 17.649], [8.128, 6.799, 15.042], [9.954, 7.05, 15.915], [10.07, 9.702, 15.088], [4.396, 9.649, 14.593], [6.314, 9.612, 15.333], [2.833, 7.95, 16.395], [6.977, 0.677, 16.285], [3.656, 3.136, 16.72], [2.341, 5.218, 9.822], [5.692, 3.199, 17.469], [1.132, 0.304, 11.546], [5.238, 6.112, 18.096], [2.464, 3.058, 14.938], [1.71, 5.848, 14.576], [4.437, 1.293, 14.003], [1.623, 0.078, 17.508]]}, "run_times": ["melt and quench of 2 cells with the learned potential PET-MAD, 64 runs (162 atoms): 2,123 to 4,220 s each on 4 vCPUs (AMD EPYC, Intel Xeon).", "r²SCAN relaxation, 127 runs (162 atoms): 100 to 1,238 s each on 16 vCPUs (AMD EPYC, Intel Xeon).", "HSE06 single point, 4 runs (162 atoms): 411 to 592 s each on 16 vCPUs (AMD EPYC)."]}